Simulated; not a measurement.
{"formula": "CuSe3O9", "space_group": "Cc", "property": "magnetic ground state among collinear orders", "method": {"name": "r²SCAN+U (U = 3 eV on Cu)", "program": "dft", "known_error": "It can choose the wrong order, or give one to a crystal that really has none, and on three antiferromagnets of divalent Cu in our tests, r²SCAN with a U made the strongest coupling 1.3 to 1.9 times the measured one. Its competing phases and elements may have used any of our builds. Put on one zero, their energies agreed within 0.13 meV per atom in nine of ten, but about one magnetic run in fifty ended in another state."}, "notes": ["The moments are spins alone, and a site's is that within a sphere whose radius is about 0.4 of its atom's shortest bond.", "A label such as O1 counts that element's sites, in the structure's order.", "In our tests on ten oxides and oxychlorides of divalent Cu, the gap in r²SCAN with a U missed measured ones by 0.4 eV on average, and was from 1.0 too narrow to 0.4 too wide."], "caution": "Some of these results are doubtful; see the notes after them.", "values": {"magnetic_order": "ferromagnetic", "kind_of_order_is_decided_in_this_method": false, "net_moment_μB_per_formula_unit": 1.0, "magnetisation_T": 0.058, "site_moments_μB": {"Cu": 0.74, "O1": 0.06, "O4": 0.03, "O7": 0.04, "O9": 0.05}, "list_of_orders": [{"order": "parallel spins", "energy_meV_per_magnetic_atom": 0}, {"order": "spins opposed in none of the Cu–Cu pairs at 5.50 Å, all at 5.57 Å and all at 7.45 Å", "energy_meV_per_magnetic_atom": 0.2}, {"order": "spins opposed in half of the Cu–Cu pairs at 5.50 Å, none at 5.57 Å and half at 7.45 Å", "energy_meV_per_magnetic_atom": 0.4}, {"order": "spins opposed in half of the Cu–Cu pairs at 5.50 Å, half at 5.57 Å and all at 7.45 Å", "energy_meV_per_magnetic_atom": 0.4}, {"order": "spins opposed in all of the Cu–Cu pairs at 5.50 Å, none at 5.57 Å and all at 7.45 Å", "energy_meV_per_magnetic_atom": 0.7}]}, "structure": {"cell": {"a": 12.589, "b": 7.963, "c": 9.8, "beta": 124.78}, "sites": [["Cu", "4a", 0, 0.1664, 0], ["Se", "4a", 0.1396, 0.1432, 0.8145], ["Se", "4a", 0.2068, 0.4856, 0.2034], ["Se", "4a", 0.3477, 0.209, 0.6488], ["O", "4a", 0.0064, 0.1293, 0.8112], ["O", "4a", 0.1011, 0.0592, 0.6422], ["O", "4a", 0.0952, 0.4153, 0.7078], ["O", "4a", 0.1568, 0.3122, 0.0953], ["O", "4a", 0.264, 0.1052, 0.4768], ["O", "4a", 0.2421, 0.3965, 0.5834], ["O", "4a", 0.3374, 0.4664, 0.3901], ["O", "4a", 0.3723, 0.1444, 0.8189], ["O", "4a", 0.4823, 0.2783, 0.6781]], "relaxed_in": "r²SCAN+U (U = 3 eV on Cu)", "starting_structure": "a calculated one from the Alexandria database"}, "ground_state": {"method": "r²SCAN+U", "program": "dft", "energy_above_hull_meV_per_atom": 65}, "notes_on_the_results": {"notes": ["By their coarse meshes of k-points, the list's energies can be several meV off.", "The lowest orders that were compared lie within 1 meV per magnetic atom of each other, so in this method the crystal would order only below about 10 K, if at all, unless other pairs of spins couple more strongly.", "The magnetic order is undecided, since the lowest states are too close to rank with confidence. One of them has opposed spins and no net moment, and the values are for another.", "This is the lowest state found from nine collinear starts. The list's distances and energies, per Cu, are from rougher runs with fewer k-points, on the structure relaxed from parallel spins. With the full k-points, and relaxed only where that promised a gain, the best other state lies 0.2 meV per Cu higher. The gap depends on the order: in r²SCAN+U and on the same k-points, another state, with opposed spins and no net moment, has a gap that is 0.07 eV wider. The list leaves out further states, from +0.5 up.", "The electrons with a U may settle in several states, and this is the lowest that a search found in this cell."]}}